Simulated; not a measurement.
{"formula": "Co3NiAlGe3", "space_group": "R3", "property": "relaxed structure and formation energy", "method": {"name": "r²SCAN", "program": "dft", "known_error": "On alloys and other crystals with few anions or none in our tests, it missed measured formation enthalpies by 0.05 eV per atom and volumes by 1.5% on average. Its competing phases and elements may have used one too. Put on one zero, their energies agreed within 0.13 meV per atom in nine of ten, but about one magnetic run in fifty ended in another state."}, "notes": ["A learned potential took the relaxation's first steps, and DFT finished it. No distortion of lower symmetry was looked for, except any that an order of spins or orbitals brings, so the crystal may be unstable against one.", "The hull is built from a list of measured and predicted phases of these elements, in the same method. Most of those were relaxed by a learned potential and then loosely by DFT, which in a few left the potential's cell as it was.", "In our tests the cohesive energies of 22 transition metals missed by 0.4 eV per atom on average, and a compound carries its elements' errors in proportion.", "The states at the Fermi level are averaged over about 0.1 eV.", "Our list of phases has no other structure of this formula, so none was compared.", "r²SCAN puts the magnetic metals Cr, Fe and Co too low in energy beside many of their compounds, so one that has been made can seem unstable, most of all where that element is among its competing phases. In our tests, the formation energies of CoSb, Co₂P, Zr₂Co, HfCo₂, FeGe, FeSi and Cr₃Si lay about 0.1 to 0.2 eV per atom above measured ones, but those of Pt's alloys with Cr or Fe (CrPt₃, FePt, FePt₃ and Fe₃Pt) lay about as far below."], "values": {"formation_energy_eV_per_atom": -0.187, "energy_above_hull_meV_per_atom": 65, "cohesive_energy_eV_per_atom": 4.45, "band_gap_eV": 0.0, "states_at_fermi_level_per_eV_per_atom": 0.16, "unenhanced_sommerfeld_coefficient_mJ_per_K2_per_mol_of_atoms": 0.37, "density_g_per_cm3": 8.33, "volume_Å3_per_atom": 11.96, "magnetic_order": "none", "dimensions_of_bonding": 3, "is_polar": true, "nearest_neighbours_Å": {"Co–Ge": 2.33, "Ni–Ge": 2.36, "Co–Al": 2.43}, "neighbours": {"Co": "5 Ge at 2.33 to 2.56 Å, 2 Al at 2.43 and 2.53 Å, 2 Ni at 2.73 and 2.85 Å and 4 Co (2 at 2.82 and 2 at 2.83 Å)", "Ni": "6 Ge (3 at 2.36 and 3 at 2.57 Å), 1 Al at 2.46 Å and 6 Co (3 at 2.73 and 3 at 2.85 Å)", "Al": "6 Co (3 at 2.43 and 3 at 2.53 Å), 1 Ni at 2.46 Å and 6 Ge (3 at 2.77 and 3 at 2.82 Å)", "Ge": "5 Co at 2.33 to 2.56 Å, 2 Ni at 2.36 and 2.57 Å, 2 Al at 2.77 and 2.82 Å and 4 Ge (2 at 2.83 and 2 at 2.91 Å)"}, "lowest_mixture_of_other_formulas": [{"formula": "CoGe", "space_group": "Pnma", "share_of_atoms": 0.417, "formation_energy_eV_per_atom": -0.104, "structure_is_by_analogy": true}, {"formula": "CoNi3Ge4", "space_group": "Pm", "share_of_atoms": 0.333, "formation_energy_eV_per_atom": -0.224, "structure_is_by_analogy": true}, {"formula": "CoAl", "space_group": "Pm-3m", "share_of_atoms": 0.25, "formation_energy_eV_per_atom": -0.537, "structure_is_from": "the Materials Project"}], "energy_above_that_mixture_meV_per_atom": 65}, "structure": {"cell": {"a": 6.422, "c": 8.037}, "sites": [["Co", "9b", 0.0154, 0.2619, 0], ["Ni", "3a", 0, 0, 0.53], ["Al", "3a", 0, 0, 0.2245], ["Ge", "9b", 0.0952, 0.709, 0.4383]], "relaxed_in": "r²SCAN", "before_relaxation": {"source": "a calculated one, made by putting other elements into a structure from the Materials Project or the Crystallography Open Database and relaxing it with the learned potential PET-OMat", "space_group": "R3", "cell": {"a": 6.485, "c": 8.135}, "sites": [["Co", "9b", 0.0157, 0.2617, 0], ["Ni", "3a", 0, 0, 0.5267], ["Al", "3a", 0, 0, 0.2236], ["Ge", "9b", 0.0969, 0.7088, 0.4376]]}}, "notes_on_the_results": {"notes": ["The formation energy is relative to ferromagnetic fcc Co (lower in r²SCAN than its usual form), ferromagnetic fcc Ni, fcc Al and diamond Ge.", "No state is clearly lower than this one, of those found from seven collinear starts.", "It has no gap, as the valence and conduction bands overlap, by at least 0.32 eV."]}, "run_times": {"relaxation_and_ground_state": ["The learned potential PET-OMat, first guess at the structure, which DFT may not use (8 atoms): 7 s on 4 vCPUs (Intel Xeon).", "r²SCAN single point, 9 runs: from 9 s (8 atoms, 432 k-points, light settings) to 6.7 min (16 atoms, 216 k-points, spin-polarised, light settings) on 4 vCPUs, summing to 13 min.", "r²SCAN single point, 2 runs (16 atoms, spin-polarised): 5 s (216 k-points, light settings) and 9 s (512 k-points) on one H100 GPU.", "r²SCAN relaxation (8 atoms, 432 k-points, 5 steps): 27 s on 4 vCPUs (Intel Xeon 6975P-C).", "r²SCAN single point with band energies, 4 runs (8 atoms, 432 k-points): from 10 s (bands at 15 k-points) to 79 s (bands at 1,380 k-points) on 4 vCPUs (AMD EPYC), summing to 2.7 min.", "Together these used 65 vCPU-minutes and 13 s of an H100."]}}